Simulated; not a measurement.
{"formula": "V4AuGeN2", "space_group": "P-6m2", "property": "electric field gradients and quadrupole couplings", "method": {"name": "r²SCAN", "program": "dft", "known_error": "These runs use the DFT code's usual PAW data, as the ground state did."}, "notes": ["The gradients are for atoms at rest. Vzz is the tensor's principal value of largest size. A coupling is the size of eQVzz/h, for the isotope's tabulated quadrupole moment Q (Stone, IAEA, INDC(NDS)-0833, 2021). A site's number counts its element's sites in the structure's order.", "Spin–orbit coupling is left out, which can move the gradients at and beside Au. In our tests it moved some heavy elements' by next to nothing, and Bi's in Bi₂Se₃ by over half.", "The gradients are those of the magnetic state, whose order, uneven filling of the orbitals or slight distortion can give a site a gradient or an asymmetry that the structure's symmetry forbids. Where it makes a site's atoms differ, the largest is given. An NQR line leaves out the hyperfine field of that order, which would split it.", "The remaining notes are on the crystal's structure and ground state.", "r²SCAN can give a metal moments that are too large, or that the real one lacks, and can choose the wrong order."], "caution": "Some of these results are doubtful; see the notes after them.", "values": {"sites": {"V1": {"Vzz_1e21_V_per_m2": -1.04, "asymmetry": 0.0, "isotope": "51V", "quadrupole_coupling_size_MHz": 1.31, "highest_NQR_line_MHz": 0.28}, "V2": {"Vzz_1e21_V_per_m2": -0.16, "asymmetry": 0.0, "isotope": "51V", "quadrupole_coupling_size_MHz": 0.2, "highest_NQR_line_MHz": 0.043}, "Au": {"Vzz_1e21_V_per_m2": -23.4, "asymmetry": 0.0, "Vzz_axis": "along c", "isotope": "197Au", "quadrupole_coupling_size_MHz": 310, "highest_NQR_line_MHz": 155}, "Ge": {"Vzz_1e21_V_per_m2": -19.6, "asymmetry": 0.0, "isotope": "73Ge", "quadrupole_coupling_size_MHz": 93.0, "highest_NQR_line_MHz": 15.5}, "N": {"Vzz_1e21_V_per_m2": -0.11, "asymmetry": 0.0, "isotope": "14N", "quadrupole_coupling_size_MHz": 0.054, "highest_NQR_line_MHz": 0.041}}}, "structure": {"cell": {"a": 2.981, "c": 12.611}, "sites": [["V", "2g", 0, 0, 0.3399], ["V", "2h", "1/3", "2/3", 0.1761], ["Au", "1a", 0, 0, 0], ["Ge", "1d", "1/3", "2/3", 0.5], ["N", "2i", "2/3", "1/3", 0.2567]], "relaxed_in": "r²SCAN", "starting_structure": "a calculated one from the Open Quantum Materials Database"}, "ground_state": {"method": "r²SCAN", "program": "dft", "energy_above_hull_meV_per_atom": 77, "magnetic_order": "ferrimagnetic"}, "notes_on_the_results": {"notes": ["By Löwdin's projections in the DFT code, Au's d orbitals hold 9.62 electrons, and dxy + dx²−y² − (dxz + dyz)/2 − dz² is +0.09, with z along the axis of Vzz. These counts move charge from anions to cations, so they compare only between sites with like neighbours, and to about 0.03 electron. A positive imbalance makes Vzz more positive, but uneven p orbitals, which aren't counted, often outweigh it.", "The gradient at Au is less sure than the known error says. Those of linear gold(I) were 11 to 38% too small, and those of square-planar gold(III) up to 1.9 mm/s off, most of all where the measured one is near zero.", "At V1, V2, Ge and N, a coarser mesh of k-points may change the gradient by up to a quarter, or by 0.04 × 10²¹ V/m² where it is small."]}, "run_times": {"this_property": ["r²SCAN single point with electric field gradients (8 atoms, 5,103 k-points, spin-polarised): 2.9 min on 4 vCPUs (Intel Xeon).", "r²SCAN single point with electric field gradients on a coarser k-mesh as a check (8 atoms, 2,205 k-points, spin-polarised): 1.8 min on 4 vCPUs (Intel Xeon).", "r²SCAN single point (8 atoms, 1,156 k-points, spin-polarised): 2.1 min on 4 vCPUs (AMD EPYC).", "Together these used 27 vCPU-minutes."]}}